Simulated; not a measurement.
{"fragment": "CH3CH2CH2CH", "formula": "C4H8", "face": "CoSi₂(110)", "about": "Part of a network of reactions for the thermal atomic layer deposition of CoSi2 on itself. The slab was cut from the crystal at rev-vdW-DF2's lattice (a = 5.349 Å), and is 7.6 Å thick, with its lowest 60% of atoms held and Co and Si outermost. In rev-vdW-DF2 its surface energy is 16% above that of the lowest face that was tried, (111), at chemical potentials midway between those of the film's equilibria with its two neighbouring solids. In rev-vdW-DF2's tests of this slab with Cl, CO and an adatom, a finer k-mesh than the energies' moved an energy of adsorption by up to 0.03 eV (1.8%), a wider cell (where the site was the same) by 0.02 eV (1.3%), and more held layers by 0.03 eV (1.8%), where the percentages are of those energies' mean size.", "method": "Plane-wave PAW DFT. rev-vdW-DF2 made the structures and vibrations, from starts that learned potentials proposed, and r²SCAN+rVV10, optB88-vdW and RPBE are single points on those structures. optB88-vdW is close kin to rev-vdW-DF2, so their agreement shows little, and RPBE has no dispersion, so it binds large fragments too weakly. A star marks what is adsorbed. Each fragment is alone in its cell on a clean face, where a film that grows is crowded and rough. Energies are electronic, with no zero-point energy unless they say so. The slab is Co30Si60, with its lowest 54 atoms held, in a cell of 1.21 nm² by 25 Å, with a dipole correction. Its k-mesh is 2×2 shifted for structures and 3×3 shifted for energies, which are extrapolated from a Gaussian smearing of 0.2 eV. Each energy had a search for lower electronic states. rev-vdW-DF2's also tested for a magnet, and the other methods have spin only where it found one. Free molecules and solids were relaxed in rev-vdW-DF2 too, in cells and meshes of their own, and each method has one cutoff for them and the slab. Atoms count as bonded within 1.22 times the sum of their covalent radii plus 0.1 Å, and hollows of different stacking aren't told apart. Wavenumbers are with the slab held still, so by the reduced mass the stretch of a bond to one of its atoms is too low, by up to about half where that atom is much the lighter.", "search": "The learned potential PET-MAD relaxed 112 starts, which were made by docking it at random sites. It then tried 64 changes to the lowest. Another learned potential relaxed 144 more starts. DFT relaxed 5 of the proposed structures.", "known_errors": ["Against 9 binding energies of H, O and small molecules on Ru, Rh and Ir, derived from measurements, the mean absolute error was 0.33 eV (29% of the mean size) in rev-vdW-DF2, 0.49 (43%) in r²SCAN+rVV10, 0.33 (29%) in optB88-vdW and 0.29 (25%) in RPBE. In rev-vdW-DF2, all of them were too strong. RPBE's error is mostly that of NH₃ and two alkanes, which it binds too weakly or not at all. In rev-vdW-DF2, 7 differences between them of over 0.2 eV (0.61 on average) were 25% off, and 100% had the right sign. So rev-vdW-DF2 missed our pass mark (0.2 eV and 25%, with differences under 50% off and 85% right in sign). Trends between faces are barely tested. No measured case had a halogen, a precursor or a large ligand, or was on Mo or a compound.", "A random 75 early fragments were searched again, about three times as hard and from another seed. In rev-vdW-DF2 that found a state over 0.1 eV lower (3% of a mean formation energy) in 6 of them, by at most 0.8 eV. The larger ones among them had had about 50 to 65 starts on PET-MAD, where later ones have 112."], "first_starts_that_became_something_else_on_PET-MAD": {"cyclo[CH(CH3)CH2CH2]*": 2, "CH3CH2CHCH2*": 2}, "formation_energy_eV": {"reaction": "4 CH4(g) → CH3CH2CH2CH* + 4 H2(g)", "rev-vdW-DF2": 2.06, "r²SCAN+rVV10": 2.27, "optB88-vdW": 2.0, "RPBE": 3.35, "range": "1.35 eV, 56% of their mean size (0.27 eV without RPBE)", "signs": "agree"}, "in_rev-vdW-DF2": {"bonded": "C to 2 Si", "bonds_to_the_slab_Å": {"C1–Si(s)": [1.93, 1.93]}, "own_bonds_Å": {"C1–C3": 1.53, "C3–C6": 1.53, "C6–C9": 1.52}, "bader_charge_e": -1.17, "bader_charges_e": {"C1": -1.25, "C3": 0.05, "C6": 0.05, "C9": 0.02}, "work_function_eV": {"clean": 5.09, "with_it": 4.71}, "largest_move_of_a_slab_atom_Å": 0.08, "wavenumbers_cm-1": "32 64 119 138 194 235 319 399 466 582 740 833 852 872 960 1011 1062 1066 1151 1218 1252 1281 1322 1363 1400 1418 1440 1443 2736 2900 2919 2929 2942 2948 2980 3007", "poses_and_their_eV_above_it_on_the_structures_mesh": [["C to 2 Si", 0.0], ["C to 2 Si", 0.02], ["C to 1 Co and 1 Si", 0.27]], "structure_Å": "C1 0.00 0.00 1.36; H2 0.36 -0.97 1.75; C3 -0.29 1.00 2.48; H4 -0.93 1.81 2.10; H5 -0.87 0.49 3.27; C6 0.97 1.62 3.09; H7 1.48 2.23 2.30; H8 0.68 2.33 3.87; C9 1.97 0.60 3.65; H10 2.36 -0.06 2.86; H11 1.49 -0.03 4.41; H12 2.83 1.11 4.11; Si(s) -1.32 -0.40 0.01; Si(s) 1.24 0.50 -0.03"}, "run_times": ["a search for a fragment's poses with the learned potential PET-MAD (102 atoms): 854 s on 16 vCPUs (Intel Xeon).", "relaxations with a learned potential, and not DFT (102 atoms): 35 s on one shared H100.", "rev-vdW-DF2 relaxation of a slab, 6 runs (90 to 102 atoms): 25 to 424 s each on 16 vCPUs (AMD EPYC, Intel Xeon).", "rev-vdW-DF2 single point on a slab, with a search for lower electronic states, 3 runs (90 to 102 atoms): 59 to 470 s each on 16 vCPUs (AMD EPYC, Intel Xeon).", "r²SCAN+rVV10 single point on a slab, with a search for lower electronic states, 2 runs (90 to 102 atoms): 132 to 146 s each on 16 vCPUs (AMD EPYC).", "optB88-vdW single point on a slab, with a search for lower electronic states, 2 runs (90 to 102 atoms): 51 to 154 s each on 16 vCPUs (AMD EPYC, Intel Xeon).", "RPBE single point on a slab, with a search for lower electronic states, 2 runs (90 to 102 atoms): 38 to 123 s each on 16 vCPUs (AMD EPYC, Intel Xeon).", "rev-vdW-DF2 force constants of an adsorbate by finite differences in the DFT code, 2 runs (102 atoms): 508 to 1,586 s each on 16 vCPUs (AMD EPYC, Intel Xeon)."]}